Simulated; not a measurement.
{"formula": "ZrNi6Sn", "space_group": "P4/mmm", "property": "relaxed structure and formation energy", "method": {"name": "r²SCAN", "program": "dft", "known_error": "On alloys and other crystals with few anions or none in our tests, it missed measured formation enthalpies by 0.05 eV per atom and volumes by 1.5% on average. Its competing phases and elements may have used any of our builds. Put on one zero, their energies agreed within 0.13 meV per atom in nine of ten, but about one magnetic run in fifty ended in another state."}, "notes": ["A learned potential took the relaxation's first steps, and DFT finished it. No distortion of lower symmetry was looked for, except any that an order of spins or orbitals brings, so the crystal may be unstable against one.", "The values with spin–orbit coupling rest on a further run, with no atom moved. All the others leave it out.", "The hull is built from a list of measured and predicted phases of these elements, in the same method. Most of those were relaxed by a learned potential and then loosely by DFT, which in a few left the potential's cell as it was.", "In our tests the cohesive energies of 22 transition metals missed by 0.4 eV per atom on average, and a compound carries its elements' errors in proportion.", "The states at the Fermi level are averaged over about 0.1 eV.", "A label such as Ni1 counts that element's sites, in the structure's order.", "The formation energy is relative to ω-Zr (lower in r²SCAN than its usual form), ferromagnetic fcc Ni and grey Sn.", "Our list of phases has no other structure of this formula, so none was compared.", "r²SCAN puts grey tin, the reference for Sn, about 0.1 eV per atom too far below white tin, the metal (against the real difference in Mehl et al., arXiv:2010.07168). So a metal's formation energy can be about 0.1 eV too high for each Sn atom, as our fit to measured intermetallics also finds, with a wide scatter. That changes its energy above the hull only where elemental Sn is a competing phase."], "structure": {"cell": {"a": 3.714, "c": 7.35}, "sites": [["Zr", "1a", 0, 0, 0], ["Ni", "1c", 0.5, 0.5, 0], ["Ni", "1d", 0.5, 0.5, 0.5], ["Ni", "4i", 0, 0.5, 0.2514], ["Sn", "1b", 0, 0, 0.5]], "relaxed_in": "r²SCAN", "before_relaxation": {"source": "a guess, made by putting other elements into a known structure and scaling its cell", "space_group": "P4/mmm", "cell": {"a": 3.699, "c": 7.429}, "sites": [["Zr", "1a", 0, 0, 0], ["Ni", "1c", 0.5, 0.5, 0], ["Ni", "1d", 0.5, 0.5, 0.5], ["Ni", "4i", 0, 0.5, 0.2453], ["Sn", "1b", 0, 0, 0.5]]}}, "values": {"formation_energy_eV_per_atom": -0.276, "energy_above_hull_meV_per_atom": 18, "cohesive_energy_eV_per_atom": 4.88, "band_gap_eV": 0.0, "states_at_fermi_level_per_eV_per_atom": 0.24, "unenhanced_sommerfeld_coefficient_mJ_per_K2_per_mol_of_atoms": 0.57, "density_g_per_cm3": 9.21, "volume_Å3_per_atom": 12.67, "magnetic_order": "none", "formation_energy_with_spin_orbit_eV_per_atom": -0.276, "band_gap_with_spin_orbit_eV": 0.0, "states_at_fermi_level_with_spin_orbit_per_eV_per_atom": 0.24, "dimensions_of_bonding": 3, "is_polar": false, "nearest_neighbours_Å": {"Ni–Ni": 2.61, "Ni–Sn": 2.61, "Zr–Ni": 2.62}, "neighbours": {"Zr": "12 Ni (8 at 2.62 and 4 at 2.63 Å) [cuboctahedron]", "Ni1": "8 Ni at 2.62 Å and 4 Zr at 2.63 Å [cuboctahedron]", "Ni2": "8 Ni at 2.61 Å and 4 Sn at 2.63 Å [cuboctahedron]", "Ni3": "8 Ni (2 at 2.61, 2 at 2.62 and 4 at 2.63 Å), 2 Sn at 2.61 Å and 2 Zr at 2.62 Å [cuboctahedron]", "Sn": "12 Ni (8 at 2.61 and 4 at 2.63 Å) [cuboctahedron]"}, "shortest_distances_of_other_pairs_Å": {"Zr–Sn": 3.68, "Zr–Zr": 3.71, "Sn–Sn": 3.71}, "lowest_mixture_of_other_formulas": [{"formula": "ZrNi5", "space_group": "F-43m", "share_of_atoms": 0.5, "formation_energy_eV_per_atom": -0.302, "structure_is_from": "the Materials Project"}, {"formula": "Ni3Sn2", "space_group": "Pnma", "share_of_atoms": 0.312, "formation_energy_eV_per_atom": -0.215, "structure_is_from": "the Materials Project"}, {"formula": "Zr2Ni7", "space_group": "C2/m", "share_of_atoms": 0.188, "formation_energy_eV_per_atom": -0.402, "structure_is_from": "the Materials Project"}], "energy_above_that_mixture_meV_per_atom": 18}, "notes_on_the_results": {"notes": ["No lower state came from starting with parallel spins.", "Its electrons could fill whole bands, but these overlap the next by at least 1.07 eV."]}, "run_times": {"relaxation_and_ground_state": ["The learned potential PET-OMat, first guess at the structure, which DFT may not use (8 atoms): 7 s on 4 vCPUs (AMD EPYC).", "r²SCAN single point, 5 runs (8 atoms): from 6 s (294 k-points, light settings) to 10 s (968 k-points) on 4 vCPUs (AMD EPYC), summing to 40 s.", "r²SCAN relaxation (8 atoms, 384 k-points, 6 steps): 13 s on 4 vCPUs (AMD EPYC).", "r²SCAN single point with band energies (8 atoms, 432 k-points, bands at 205 k-points): 22 s on 4 vCPUs (Intel Xeon).", "r²SCAN single point with density of states (8 atoms, 216 k-points, 1,728-point k-mesh for the density of states): 16 s on 4 vCPUs (Intel Xeon).", "r²SCAN+SOC single point with density of states (8 atoms, 216 k-points, 1,728-point k-mesh for the density of states): 11 s on 16 vCPUs (AMD EPYC).", "Together these used 9.5 vCPU-minutes."]}}